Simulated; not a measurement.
{"formula": "TlCu2S2", "space_group": "I4/mmm", "property": "plasma frequency and Fermi velocity", "method": {"name": "r²SCAN", "program": "The DFT code and BoltzTraP2 26.3.1", "known_error": "In our tests on 28 metals, its plasma frequencies missed the measured ones by 13% in the median and were mostly too high, most of all in the magnets Fe and FeSn, at 1.7 and 2.6 times the measured."}, "notes": ["BoltzTraP2 interpolated the bands from 212 irreducible k-points. The sums over the Fermi surface are at 300 K, without spin–orbit coupling. The plasma frequency is Drude's, unscreened. All electrons are taken to have one mean free path λ, which isn't calculated. Correlations that make electrons heavier are left out."], "values": {"plasma_frequency_eV": 2.92, "rms_fermi_velocity_1e5_m_per_s": 3.55, "resistivity_times_mean_free_path_1e-16_ohm_m2": 21.2, "lowest_plasma_frequency_eV": 1.85, "highest_plasma_frequency_eV": 3.33, "resistivity_times_mean_free_path_along_best_axis_1e-16_ohm_m2": 16.2, "resistivity_times_mean_free_path_along_worst_axis_1e-16_ohm_m2": 53.7}, "structure": {"cell": {"a": 3.759, "c": 13.615}, "sites": [["Tl", "2a", 0, 0, 0], ["Cu", "4d", 0, 0.5, 0.25], ["S", "4e", 0, 0, 0.3517]], "relaxed_in": "r²SCAN", "starting_structure": "a measured one from the Crystallography Open Database"}, "ground_state": {"method": "r²SCAN", "program": "dft", "energy_above_hull_meV_per_atom": 0, "magnetic_order": "none"}, "notes_on_the_results": {"notes": ["The plasma frequency is 3.33 eV in the ab plane and 1.85 along c, with a root mean square of 2.92. On their own k-mesh, these sums have 0.50 states per eV and atom at the Fermi level.", "The resistivity times λ is 16.2 × 10⁻¹⁶ Ω m² in the ab plane and 53.7 along c, with a harmonic mean of 21.2."]}, "run_times": {"this_property": ["r²SCAN single point with band energies, 3 runs (5 atoms, 512 k-points): from 10 s (bands at 87 k-points) to 15 s (bands at 320 k-points) on 4 vCPUs (AMD EPYC), summing to 39 s.", "BoltzTraP2, band interpolation and Boltzmann transport, 2 runs (5 atoms, 4 bands): 3 s (87 irreducible k-points) and 3 s (212 irreducible k-points) on 4 vCPUs (AMD EPYC).", "Together these used 3.0 vCPU-minutes."]}}